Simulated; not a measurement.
{"formula": "TiNbS4", "space_group": "C2/m", "property": "optical response and colour of a metal", "method": {"name": "r²SCAN+rVV10", "program": "dft", "known_error": "In our tests on 21 metals, its reflectance near 633 nm missed the measured one by 4 percentage points in the median, but by 19 to 28 in copper, TiN and AuAl₂, and in an earlier test by 38 in VN."}, "notes": ["The spectrum is that of independent particles, without local fields or spin–orbit coupling. The free electrons' damping isn't calculated, but taken as 0.1 eV. The transitions between bands are smeared by 0.1 eV, and their lifetimes, which would smooth peaks and dips, are left out.", "A reflectance is a flat surface's at normal incidence, and the colour is that of its mirror reflection in daylight. They and ε are means over polarisations. The film is free-standing and has that mean ε, and the sunlight is AM1.5G. The sphere is far smaller than the wavelength, and a value for a range is a mean over photon energy. The dip is the lowest clear local minimum from 390 to 750 nm, and its place is only rough.", "Local fields would change ε most for light polarised perpendicular to its layers.", "The lowest plasmon is taken as the first energy at which ε₁ rises through zero with an ε₂ under 2, or under 5 if that zero is sharp. The strongest peak of energy loss can lie far higher. Over 8 eV ε₁ often grazes zero, so the plasmon can be many eV wide, and another zero could have counted. Its energy hasn't been tested against measurement."], "values": {"unscreened_plasma_energy_of_free_electrons_eV": 3.42, "least_unscreened_plasma_energy_over_polarisations_eV": 1.36, "polarisation_of_plasmon_and_onset": "in the direction in which the crystal conducts best", "lowest_plasmon_eV": 21.07, "interband_onset_eV": 0.42, "reflectance_percent": {"450 nm": 23, "550 nm": 38, "633 nm": 40, "650 nm": 40}, "permittivity_at_633_nm": {"ε1": 2.8, "ε2": 11}, "dip_in_reflectance": {"wavelength_nm": 410, "reflectance_percent": 21}, "interband_ε2": {"0.5 eV": 3.6, "0.75 eV": 7.4, "1 eV": 7.5, "1.25 eV": 9.3, "1.5 eV": 11, "2 eV": 11, "3 eV": 3.5, "5 eV": 10}, "colour_CIELAB": {"L*": 68, "a*": -2, "b*": 19, "C*": 19}, "sunlight_absorbed_by_an_opaque_piece_percent": 61, "daylight_through_a_10_nm_film_percent": 48, "width_of_hyperbolic_range_eV": 0.26, "absorption_of_a_small_sphere_in_water_um2_per_um3": {"400 to 700 nm": 18, "700 to 1350 nm": 7.0}, "mean_interband_ε2_from_800_to_2500_nm": 8.0}, "structure": {"cell": {"a": 13.057, "b": 3.382, "c": 5.877, "beta": 116.57}, "sites": [["Ti", "2a", 0, 0, 0], ["Nb", "2d", 0, 0.5, 0.5], ["S", "4i", 0.1274, 0, 0.7987], ["S", "4i", 0.3753, 0, 0.7129]], "relaxed_in": "r²SCAN+rVV10", "starting_structure": "a calculated one from the Materials Project"}, "ground_state": {"method": "r²SCAN+rVV10", "program": "dft", "energy_above_hull_meV_per_atom": 24, "magnetic_order": "none"}, "notes_on_the_results": {"notes": ["The free electrons' plasma energy is 3.42 eV (4.3 along b, 3.8 along c and 1.4 perpendicular to the bc plane). The plasmon is given for light polarised in the direction in which the crystal conducts best. That polarisation's ε₁ first rises through zero at 1.13 eV, but with an ε₂ of 11 that is too damped to count as a plasmon. The lowest zero that is sharp, or has little loss, is the plasmon at 21.07 eV.", "Up to 8 eV, the mean ε₂ of the transitions between bands has local peaks of 12 at 1.7 eV and 11 at 5.4 eV. For light polarised in the direction in which the crystal conducts best, the ε₂ of the transitions between bands first reaches 1 at 0.42 eV. A clear window, in which it stays under 1 just above the plasmon, is looked for only where the plasmon lies under 5 eV.", "At 633 nm, by axis, ε is −0.25 + 16i along c, 1.1 + 12i along b and 7.6 + 5.1i perpendicular to the bc plane. Depending on the polarisation, the reflectance runs from 27 to 51%, a contrast of 23 points by the unrounded values.", "Between 0.5 and 5 eV, a small sphere of it in water absorbs with its most prominent peak at 2.56 eV, where its cross-section for each volume is 26 μm² per μm³ and ε is 0.17 + 5.6i for the polarisation that absorbs most. By 5 eV that cross-section has risen further, to 36. The sphere's plasmon needs ε₁ near −3.5 and a small ε₂.", "From 0.46 eV to 0.72 eV the crystal is hyperbolic: ε₁ is negative for one polarisation and positive for another, and in both larger in size than ε₂. The loss matters least at 0.55 eV, where ε is −39 + 12i along b and 4.9 + 1.5i perpendicular to the bc plane. Its lower end is set by the positive ε₁, and just beyond it ε is 2.0 + 2.3i perpendicular to the bc plane. Its upper end is set by the negative ε₁, and just beyond it ε is −12 + 12i along b."]}, "run_times": {"this_property": ["r²SCAN+rVV10 single point with independent-particle optics (6 atoms, 512 k-points, 256-point k-mesh for the optics, 71 bands, k·p interpolation between the k-points): 59 s on 4 vCPUs (AMD EPYC)."]}}